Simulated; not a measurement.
{"formula": "CrSbO4", "space_group": "I-4m2", "property": "relaxed structure and formation energy", "method": {"name": "r²SCAN+U (U = 1 eV on Cr)", "program": "dft", "known_error": "On oxides and halides with a U in our tests, it missed measured formation enthalpies by 0.03 eV per atom and volumes by 1% on average. Its competing phases and elements may have used any of our builds. Put on one zero, their energies agreed within 0.13 meV per atom in nine of ten, but about one magnetic run in fifty ended in another state."}, "notes": ["A learned potential took the relaxation's first steps, and DFT finished it. No distortion of lower symmetry was looked for, except any that an order of spins or orbitals brings, so the crystal may be unstable against one.", "The values with spin–orbit coupling rest on a further run, with no atom moved and the spins started along c. All the others leave it out.", "The hull is built from a list of measured and predicted phases of these elements, in the same method. Most of those were relaxed by a learned potential and then loosely by DFT, which in a few left the potential's cell as it was.", "The energies of the metals with a U, and of O₂, F₂ and Cl₂, each have a shift that is fitted to measured formation enthalpies.", "A label such as O1 counts that element's sites, in the structure's order.", "The formation energy is relative to Cr's fitted energy, rhombohedral Sb and O₂'s fitted energy.", "Its gap is called direct or indirect in the zone of the magnetic cell, which is twice as large as the crystal's primitive cell and folds its bands.", "In our tests on oxides, the gap in r²SCAN with a U missed measured ones by 0.5 eV on average, and was about as often too wide as too narrow.", "r²SCAN+U can choose the wrong magnetic order, or give one to a crystal that really has none."], "structure": {"cell": {"a": 3.913, "c": 9.465}, "sites": [["Cr", "2a", 0, 0, 0], ["Sb", "2c", 0, 0.5, 0.25], ["O", "4e", 0, 0, 0.2099], ["O", "4f", 0, 0.5, 0.0434]], "relaxed_in": "r²SCAN+U (U = 1 eV on Cr)", "before_relaxation": {"source": "a calculated one from the Materials Project", "space_group": "I-4m2", "cell": {"a": 3.967, "c": 9.682}, "sites": [["Cr", "2a", 0, 0, 0], ["Sb", "2c", 0, 0.5, 0.25], ["O", "4e", 0, 0, 0.2082], ["O", "4f", 0, 0.5, 0.0453]]}}, "values": {"formation_energy_eV_per_atom": -1.892, "energy_above_hull_meV_per_atom": 104, "band_gap_eV": 1.62, "gap_is_direct": false, "least_direct_gap_eV": 1.96, "density_g_per_cm3": 5.45, "volume_Å3_per_atom": 12.08, "magnetic_order": "antiferromagnetic", "kind_of_order_is_decided_in_this_method": true, "net_moment_μB_per_formula_unit": 0.0, "formation_energy_with_spin_orbit_eV_per_atom": -1.885, "band_gap_with_spin_orbit_eV": 1.62, "dimensions_of_bonding": 3, "is_polar": false, "nearest_neighbours_Å": {"Sb–O": 1.96, "Cr–O": 1.99}, "neighbours": {"Cr": "6 O (2 at 1.99 and 4 at 2.00 Å) [CrO₆ octahedron, angles 78 to 102°]", "Sb": "6 O (2 at 1.96 and 4 at 1.99 Å) [SbO₆ octahedron, angles 79 to 101°]", "O1": "1 Cr at 1.99 Å and 2 Sb at 1.99 Å", "O2": "1 Sb at 1.96 Å and 2 Cr at 2.00 Å"}, "shortest_distances_of_other_pairs_Å": {"Cr–Sb": 3.07, "Cr–Cr": 3.91, "Sb–Sb": 3.91}, "lowest_mixture_of_other_formulas": [{"formula": "Sb2O5", "space_group": "C2/c", "share_of_atoms": 0.583, "formation_energy_eV_per_atom": -1.521}, {"formula": "Cr2O3", "space_group": "R-3c", "share_of_atoms": 0.417, "formation_energy_eV_per_atom": -2.375, "structure_is_from": "the Materials Project"}], "energy_above_that_mixture_meV_per_atom": -15}, "notes_on_the_results": {"notes": ["Through its 6 O, Cr shares edges with 4 Sb, and corners with 4 Cr (Cr–O–Cr 156°). Through its 6 O, Sb shares edges with 4 Cr, and corners with 4 Sb (Sb–O–Sb 158°).", "The crystal lies 104 meV per atom above another structure of this formula, one built by analogy with a form of VSbO₄, in space group I4_1md. That structure has a formation energy of −1.996 eV per atom and 10.8 Å³ per atom, and is listed with 12 atoms in its primitive cell. On its own mesh of k-points, that structure's gap is 1.6 eV in r²SCAN+U (a full calculation may find another magnetic order, and a gap that differs by about 1 eV).", "Occupations of the d shells' natural orbitals, out of 1 for each spin, with U = 1 eV on Cr: Cr, majority 0.98, 0.97 × 2, 0.30 × 2 and minority 0.23, 0.22, 0.10, 0.08 × 2."]}, "run_times": {"relaxation_and_ground_state": ["The learned potential PET-OMat, first guess at the structure, which DFT may not use (6 atoms): 9 s on 4 vCPUs (Intel Xeon).", "r²SCAN+U single point, 8 runs: from 4 s (6 atoms, 128 k-points, light settings) to 21 s (12 atoms, 256 k-points, spin-polarised) on 4 vCPUs, summing to 80 s.", "r²SCAN+U relaxation (6 atoms, 128 k-points, spin-polarised, 6 steps): 13 s on 4 vCPUs (AMD EPYC).", "r²SCAN+U single point with band energies (12 atoms, 256 k-points, bands at 63 k-points, spin-polarised): 10 s on 16 vCPUs (AMD EPYC).", "r²SCAN+U single point with band energies, 2 runs (12 atoms, spin-polarised): 10 s (75 k-points, bands at 12 k-points) and 19 s (256 k-points, bands at 19 k-points) on 4 vCPUs (AMD EPYC).", "r²SCAN+U+SOC single point with band energies (12 atoms, 75 k-points, bands at 12 k-points): 12 s on 16 vCPUs (AMD EPYC).", "Together these used 15 vCPU-minutes."]}}